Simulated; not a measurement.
{"material": "amorphous Ga₀.₉Ta₀.₁O₁.₆ on monolayer MoSe₂", "family": "amorphous insulators on monolayer channels", "design": {"channel": "MoSe2", "host": "Ga", "guest": "Ta", "share": 0.1, "nitrogen": 0}, "what": "one periodic stack of amorphous Ga₀.₉Ta₀.₁O₁.₆ and monolayer MoSe₂, with two interfaces", "formula": "Ga49Mo12Ta5H8O90Se24", "method": "A stack is periodic, with one perfect trigonal prismatic sheet of 12 formula units between the two faces of a film of the insulator. The film was melted and quenched alone by the learned potential PET-MAD, with every mass set to 25 u, and four hydrogens on each face, which extra anions balance (two H₂O in an oxide). Restraints kept it within 21 Å, the anions apart, and each hydrogen on an anion near its face. That potential, with D3's dispersion, laid the sheet on the film and set the stack's height. Then r²SCAN+rVV10 relaxed its atoms for up to about eight steps at Γ, and r²SCAN at one other k-point lined up the sheet and the film's middle by the potentials at their atoms. The insulator's edges are medians over 6 cells of the glass alone, which PET-MAD quenched and r²SCAN relaxed. They are from PBE0 with 1/ε∞ of exact exchange, in one snapshot of PET-MAD's zero-point and 300 K vibrations. The sheet is cut from the 2H crystal, as r²SCAN+rVV10 relaxes that. Its edges are the free sheet's in HSE06, each moved as spin–orbit coupling moves r²SCAN's. The code is our DFT code, but for the crystal, the spin–orbit shifts and the glass's ε∞, which are VASP's.", "check_against_measurements": {"summary": "This method failed its check, against 20 barriers for holes by photoemission on MoS₂ and WS₂ of one or more layers. A change of insulator was 1.31 eV off (root mean square), where 0.5 was allowed and predicting no change gives 1.28. The values were 1.0 eV off, and the worst, one each of TiO₂ and ZnO, 2.5 eV. Three changes of channel on silica were 0.95 eV off, against 0.57. Six conduction edges by internal photoemission were from 0.4 eV too low to 1.4 eV too high. These figures are from before hydrogen was tethered to the anions in the melt. The channel's gap, which the barrier for electrons subtracts, is unchecked, as are the density, the permittivity and the bonds.", "properties": {}}, "caveats": ["The barriers rest on the dipoles of the film's faces, which the potential and the assumed amount of hydrogen set, and the standard errors leave that out. The potential feels no long-range field, and nothing keeps a film unpolarised. So a stack's barriers are for the film's middle, between faces whose own can differ by 2 eV. An insulator that is grown on a sheet may meet it quite differently, and its screening of the sheet's gap isn't included.", "A stack has a gap if r²SCAN gives it over 0.3 eV at its one k-point. The others are averaged in, and the mean is unsound if they are the majority.", "By our own rule, a cell is partly crystallised if its cations' strongest Bragg peak is over half a perfect crystal's. Glassy ones have 0.15 to 0.4 of it, and some lie between.", "The hybrid's gaps of these glasses can miss those of real films by about 2 eV either way. Silica's is 9.9 eV against a measured 8.9 (Afanas'ev and Stesmans, 2000).", "The quick quench leaves defects in some films, such as molecules of water, or silicon with under four anions."], "this_stack": {"electron_barrier_ev": 0.056, "hole_barrier_ev": 3.142, "r2scan_gap_at_one_k_point_ev": 1.833}, "mean_of_all_stacks": {"electron_barrier_ev": 0.039, "hole_barrier_ev": 3.161, "percent_with_a_gap": 100.0}, "partly_crystallised": false, "strongest_bragg_peak_of_the_cations": 0.333, "closest_pair_across_without_hydrogen": {"atoms": "Se–O", "angstrom": 2.86}, "hydrogens_on_no_anion": 0, "oxygens_with_two_or_more_hydrogens": 2, "quench_ps": 15.0, "structure_from_learned_potential": {"lattice_angstrom": [[11.46, 0.0, 0.0], [-5.73, 9.924, 0.0], [0.0, 0.0, 25.238]], "sites_fractional": [["Mo", 0.1526, 0.6578, 0.0609], ["Se", 0.8197, 0.3246, 0.994], ["Se", 0.8202, 0.3239, 0.1231], ["Mo", 0.3177, 0.9916, 0.0616], ["Se", 0.9874, 0.6592, 0.9946], ["Se", 0.9848, 0.657, 0.126], ["Mo", 0.1521, 0.1577, 0.0612], ["Se", 0.8198, 0.8244, 0.9945], ["Se", 0.8188, 0.825, 0.1258], ["Mo", 0.3191, 0.4916, 0.0611], ["Se", 0.9869, 0.1574, 0.9943], ["Se", 0.9847, 0.1581, 0.1259], ["Mo", 0.4857, 0.8243, 0.0606], ["Se", 0.1541, 0.4928, 0.9947], ["Se", 0.1515, 0.4903, 0.1265], ["Mo", 0.4853, 0.3244, 0.0608], ["Se", 0.1533, 0.9921, 0.9957], ["Se", 0.1508, 0.9911, 0.127], ["Mo", 0.6531, 0.6582, 0.0602], ["Se", 0.3185, 0.3252, 0.996], ["Se", 0.3193, 0.325, 0.1269], ["Mo", 0.8191, 0.991, 0.0599], ["Se", 0.4858, 0.6573, 0.9953], ["Se", 0.487, 0.6582, 0.1261], ["Mo", 0.6508, 0.1567, 0.0593], ["Se", 0.3187, 0.8269, 0.9966], ["Se", 0.3193, 0.824, 0.1268], ["Mo", 0.8195, 0.4921, 0.0596], ["Se", 0.4826, 0.1567, 0.9951], ["Se", 0.4857, 0.1576, 0.1256], ["Mo", 0.986, 0.8252, 0.0606], ["Se", 0.6516, 0.4905, 0.9944], ["Se", 0.6539, 0.492, 0.1254], ["Mo", 0.9879, 0.3247, 0.0596], ["Se", 0.6514, 0.9901, 0.9939], ["Se", 0.6521, 0.9917, 0.1253], ["O", 0.9409, 0.8856, 0.7224], ["O", 0.7286, 0.1293, 0.4484], ["O", 0.3044, 0.9809, 0.5369], ["Ga", 0.4962, 0.5855, 0.6753], ["O", 0.7177, 0.4363, 0.6275], ["O", 0.9553, 0.2081, 0.6223], ["O", 0.2805, 0.7732, 0.3377], ["O", 0.772, 0.3895, 0.4084], ["O", 0.8313, 0.4171, 0.8065], ["O", 0.9483, 0.7143, 0.8121], ["Ga", 0.2803, 0.3284, 0.6237], ["O", 0.8331, 0.9937, 0.535], ["Ga", 0.7475, 0.824, 0.5681], ["Ga", 0.4716, 0.9101, 0.8055], ["O", 0.7049, 0.754, 0.2665], ["Ga", 0.1263, 0.6617, 0.3701], ["Ga", 0.7838, 0.868, 0.6938], ["O", 0.5691, 0.7101, 0.5454], ["Ga", 0.0021, 0.4395, 0.8057], ["O", 0.2741, 0.1858, 0.5924], ["O", 0.4403, 0.3163, 0.4185], ["O", 0.6814, 0.6862, 0.6737], ["O", 0.9945, 0.2022, 0.313], ["Ga", 0.9644, 0.1588, 0.7998], ["O", 0.675, 0.9027, 0.7361], ["O", 0.344, 0.4923, 0.8299], ["O", 0.5404, 0.8203, 0.8441], ["O", 0.4035, 0.1662, 0.7956], ["O", 0.1155, 0.2734, 0.5231], ["O", 0.7705, 0.9294, 0.6283], ["Ga", 0.4269, 0.8159, 0.3023], ["Ga", 0.5439, 0.35, 0.6018], ["Ga", 0.587, 0.1397, 0.3279], ["O", 0.2997, 0.0817, 0.6899], ["O", 0.328, 0.722, 0.5363], ["O", 0.7216, 0.4912, 0.3065], ["Ga", 0.6904, 0.8621, 0.8068], ["O", 0.5969, 0.9743, 0.556], ["O", 0.0896, 0.9887, 0.8668], ["O", 0.346, 0.251, 0.8773], ["Ga", 0.5137, 0.2829, 0.849], ["O", 0.5642, 0.9858, 0.2977], ["O", 0.6543, 0.2993, 0.2139], ["O", 0.6912, 0.1056, 0.6567], ["Ga", 0.9663, 0.6642, 0.4768], ["O", 0.7594, 0.2744, 0.3141], ["Ta", 0.0547, 0.1247, 0.3633], ["Ga", 0.7053, 0.7181, 0.4398], ["Ga", 0.1398, 0.7707, 0.798], ["Ga", 0.2473, 0.3843, 0.757], ["Ga", 0.6863, 0.0774, 0.729], ["Ga", 0.1278, 0.924, 0.7039], ["O", 0.4343, 0.8985, 0.466], ["O", 0.5224, 0.485, 0.2546], ["O", 0.3244, 0.484, 0.5819], ["Ga", 0.4446, 0.1212, 0.7301], ["O", 0.15, 0.2127, 0.7929], ["O", 0.8738, 0.9767, 0.8211], ["O", 0.6229, 0.2388, 0.8828], ["O", 0.8239, 0.2409, 0.5447], ["O", 0.6587, 0.8466, 0.4547], ["Ga", 0.2555, 0.5965, 0.5877], ["O", 0.9663, 0.6623, 0.3545], ["O", 0.7791, 0.1027, 0.2415], ["Ga", 0.0171, 0.539, 0.6392], ["O", 0.6308, 0.2269, 0.7308], ["O", 0.0777, 0.7478, 0.5339], ["O", 0.4631, 0.5385, 0.3472], ["Ga", 0.8477, 0.4585, 0.3431], ["Ga", 0.5128, 0.8253, 0.5121], ["O", 0.356, 0.7274, 0.7678], ["Ga", 0.3891, 0.5247, 0.2775], ["Ga", 0.7831, 0.6115, 0.6533], ["O", 0.1262, 0.6087, 0.8267], ["Ga", 0.5706, 0.3802, 0.4721], ["O", 0.9256, 0.269, 0.843], ["O", 0.1716, 0.784, 0.7246], ["O", 0.961, 0.9422, 0.3397], ["O", 0.4797, 0.2147, 0.3045], ["Ga", 0.3889, 0.1821, 0.3688], ["Ga", 0.7451, 0.3706, 0.6926], ["O", 0.5845, 0.5502, 0.4605], ["O", 0.1985, 0.6193, 0.6552], ["Ga", 0.4535, 0.5275, 0.5244], ["Ga", 0.0044, 0.2886, 0.6896], ["Ga", 0.9625, 0.8828, 0.8012], ["Ga", 0.0607, 0.3846, 0.291], ["Ga", 0.639, 0.5948, 0.3145], ["Ga", 0.145, 0.3588, 0.4613], ["O", 0.9646, 0.6622, 0.6445], ["O", 0.1863, 0.3253, 0.6834], ["O", 0.4638, 0.4228, 0.6453], ["O", 0.967, 0.3952, 0.2348], ["Ga", 0.5211, 0.5547, 0.8036], ["Ga", 0.5836, 0.363, 0.2615], ["Ga", 0.7847, 0.5562, 0.7947], ["O", 0.6069, 0.2458, 0.4889], ["O", 0.0976, 0.4074, 0.7555], ["O", 0.3084, 0.8847, 0.8387], ["Ta", 0.755, 0.0805, 0.5938], ["O", 0.658, 0.072, 0.8046], ["O", 0.464, 0.9661, 0.735], ["O", 0.5073, 0.4, 0.5382], ["Ga", 0.5455, 0.0782, 0.4557], ["O", 0.8916, 0.7641, 0.4482], ["Ga", 0.7446, 0.2382, 0.8384], ["Ga", 0.009, 0.7879, 0.5897], ["O", 0.1321, 0.7107, 0.4422], ["Ga", 0.7922, 0.2831, 0.2398], ["O", 0.4667, 0.7088, 0.2644], ["O", 0.8269, 0.7252, 0.5831], ["O", 0.8405, 0.4981, 0.5025], ["O", 0.769, 0.5301, 0.7227], ["O", 0.3465, 0.9001, 0.6401], ["O", 0.7329, 0.7107, 0.3684], ["O", 0.9567, 0.0907, 0.4262], ["Ga", 0.2567, 0.8194, 0.5007], ["O", 0.1456, 0.9521, 0.78], ["O", 0.1904, 0.3199, 0.3961], ["O", 0.4294, 0.4972, 0.7393], ["O", 0.4465, 0.7128, 0.664], ["O", 0.0662, 0.489, 0.5762], ["O", 0.2146, 0.1141, 0.3588], ["O", 0.3196, 0.6994, 0.8991], ["Ga", 0.919, 0.7859, 0.3718], ["Ga", 0.3055, 0.632, 0.8321], ["O", 0.3346, 0.4991, 0.4673], ["O", 0.9168, 0.395, 0.6819], ["O", 0.8842, 0.1572, 0.7357], ["Ga", 0.8035, 0.0223, 0.4651], ["O", 0.5028, 0.179, 0.6148], ["O", 0.2197, 0.4198, 0.2652], ["O", 0.029, 0.4825, 0.3444], ["O", 0.9967, 0.3841, 0.4586], ["O", 0.6917, 0.7014, 0.7997], ["Ta", 0.3192, 0.0496, 0.6051], ["Ta", 0.3393, 0.7834, 0.693], ["O", 0.486, 0.0987, 0.39], ["Ga", 0.0084, 0.3105, 0.5611], ["Ga", 0.3807, 0.4391, 0.4058], ["O", 0.117, 0.9322, 0.6294], ["Ga", 0.2296, 0.1151, 0.8226], ["Ta", 0.8187, 0.3359, 0.4716], ["O", 0.606, 0.4579, 0.8243], ["H", 0.6154, 0.7546, 0.2615], ["H", 0.6928, 0.0415, 0.2616], ["H", 0.768, 0.8334, 0.2863], ["H", 0.8542, 0.1224, 0.2661], ["H", 0.3033, 0.831, 0.8707], ["H", 0.4148, 0.7445, 0.9069], ["H", 0.3336, 0.3291, 0.8757], ["H", 0.0622, 0.0191, 0.8975]]}, "structure_after_r2scan": {"lattice_angstrom": [[11.46, 0.0, 0.0], [-5.73, 9.924, 0.0], [0.0, 0.0, 25.238]], "sites_fractional": [["Mo", 0.1409, 0.6541, 0.0598], ["Se", 0.8094, 0.3211, 0.993], ["Se", 0.8102, 0.32, 0.1225], ["Mo", 0.3077, 0.9893, 0.0607], ["Se", 0.9756, 0.6554, 0.9934], ["Se", 0.9739, 0.6535, 0.1256], ["Mo", 0.1405, 0.1542, 0.0601], ["Se", 0.8087, 0.8214, 0.9935], ["Se", 0.8079, 0.8219, 0.1253], ["Mo", 0.3082, 0.4899, 0.0598], ["Se", 0.9757, 0.154, 0.993], ["Se", 0.9744, 0.1549, 0.1254], ["Mo", 0.4748, 0.8214, 0.0594], ["Se", 0.143, 0.4898, 0.9931], ["Se", 0.1416, 0.4879, 0.1258], ["Mo", 0.4758, 0.3216, 0.0597], ["Se", 0.1417, 0.9882, 0.9947], ["Se", 0.1401, 0.9878, 0.1264], ["Mo", 0.642, 0.6545, 0.0594], ["Se", 0.3076, 0.3227, 0.9952], ["Se", 0.3086, 0.3223, 0.1257], ["Mo", 0.808, 0.9884, 0.059], ["Se", 0.4759, 0.6546, 0.994], ["Se", 0.4758, 0.6553, 0.1256], ["Mo", 0.64, 0.1535, 0.0585], ["Se", 0.3071, 0.8243, 0.9954], ["Se", 0.3082, 0.821, 0.126], ["Mo", 0.8085, 0.4884, 0.0588], ["Se", 0.4725, 0.1537, 0.9936], ["Se", 0.4754, 0.1548, 0.1254], ["Mo", 0.9746, 0.8209, 0.0598], ["Se", 0.6414, 0.4877, 0.9931], ["Se", 0.6428, 0.4885, 0.1252], ["Mo", 0.978, 0.3219, 0.0586], ["Se", 0.6406, 0.9873, 0.9927], ["Se", 0.6406, 0.9878, 0.1247], ["O", 0.9432, 0.8861, 0.7217], ["O", 0.7321, 0.1305, 0.4484], ["O", 0.3075, 0.981, 0.5366], ["Ga", 0.4987, 0.5852, 0.6756], ["O", 0.7205, 0.4384, 0.6281], ["O", 0.9565, 0.209, 0.6228], ["O", 0.285, 0.7751, 0.3394], ["O", 0.7787, 0.3915, 0.408], ["O", 0.8348, 0.4184, 0.8063], ["O", 0.9501, 0.7152, 0.8114], ["Ga", 0.2825, 0.3285, 0.6236], ["O", 0.8363, 0.9959, 0.5356], ["Ga", 0.7497, 0.8258, 0.5684], ["Ga", 0.475, 0.915, 0.8057], ["O", 0.7103, 0.7582, 0.2676], ["Ga", 0.1284, 0.6622, 0.3698], ["Ga", 0.7859, 0.8691, 0.694], ["O", 0.5711, 0.711, 0.5463], ["Ga", 0.0059, 0.4414, 0.806], ["O", 0.2771, 0.186, 0.5923], ["O", 0.4458, 0.3214, 0.4177], ["O", 0.6838, 0.6875, 0.6734], ["O", 0.993, 0.2009, 0.3139], ["Ga", 0.9672, 0.1589, 0.7998], ["O", 0.6768, 0.903, 0.7363], ["O", 0.344, 0.4951, 0.8273], ["O", 0.54, 0.8206, 0.8431], ["O", 0.4061, 0.1715, 0.7942], ["O", 0.1148, 0.2702, 0.5237], ["O", 0.7725, 0.9308, 0.6285], ["Ga", 0.4285, 0.8188, 0.3017], ["Ga", 0.5474, 0.3508, 0.602], ["Ga", 0.5896, 0.1439, 0.3262], ["O", 0.3031, 0.0835, 0.6894], ["O", 0.3308, 0.7229, 0.5364], ["O", 0.7231, 0.4935, 0.3077], ["Ga", 0.6908, 0.8603, 0.807], ["O", 0.5994, 0.9756, 0.5556], ["O", 0.0875, 0.9853, 0.8653], ["O", 0.3492, 0.2345, 0.8781], ["Ga", 0.5177, 0.2813, 0.8492], ["O", 0.5639, 0.9889, 0.2959], ["O", 0.6548, 0.3024, 0.2137], ["O", 0.6925, 0.1052, 0.6569], ["Ga", 0.9695, 0.6641, 0.4769], ["O", 0.7624, 0.2772, 0.3125], ["Ta", 0.0566, 0.1258, 0.3636], ["Ga", 0.7102, 0.7202, 0.4406], ["Ga", 0.1416, 0.772, 0.7974], ["Ga", 0.2505, 0.3857, 0.7581], ["Ga", 0.6889, 0.0779, 0.7292], ["Ga", 0.1312, 0.926, 0.7036], ["O", 0.437, 0.8997, 0.4658], ["O", 0.5258, 0.4903, 0.2557], ["O", 0.3262, 0.4838, 0.5816], ["Ga", 0.4483, 0.1244, 0.7298], ["O", 0.1519, 0.2119, 0.7926], ["O", 0.8744, 0.9763, 0.8199], ["O", 0.627, 0.2377, 0.8829], ["O", 0.8264, 0.2422, 0.5449], ["O", 0.6622, 0.8479, 0.4559], ["Ga", 0.2595, 0.5977, 0.5882], ["O", 0.969, 0.6637, 0.3549], ["O", 0.7788, 0.105, 0.2392], ["Ga", 0.0202, 0.5407, 0.6392], ["O", 0.6342, 0.2288, 0.7305], ["O", 0.0807, 0.7481, 0.534], ["O", 0.4669, 0.5452, 0.3484], ["Ga", 0.8506, 0.4594, 0.342], ["Ga", 0.5151, 0.8259, 0.512], ["O", 0.3598, 0.7304, 0.7667], ["Ga", 0.392, 0.5287, 0.2779], ["Ga", 0.787, 0.6136, 0.6542], ["O", 0.1303, 0.6117, 0.8248], ["Ga", 0.5729, 0.3818, 0.4724], ["O", 0.9295, 0.2702, 0.8426], ["O", 0.1752, 0.7861, 0.7239], ["O", 0.9631, 0.9433, 0.34], ["O", 0.482, 0.2195, 0.3044], ["Ga", 0.3921, 0.1847, 0.3686], ["Ga", 0.7494, 0.3733, 0.6932], ["O", 0.5915, 0.5537, 0.4628], ["O", 0.2013, 0.6215, 0.6553], ["Ga", 0.4576, 0.5286, 0.5249], ["Ga", 0.0074, 0.29, 0.6901], ["Ga", 0.965, 0.8836, 0.801], ["Ga", 0.062, 0.3829, 0.2915], ["Ga", 0.6412, 0.5979, 0.3156], ["Ga", 0.1477, 0.3579, 0.4623], ["O", 0.9679, 0.6639, 0.6442], ["O", 0.1891, 0.3271, 0.6832], ["O", 0.4666, 0.4236, 0.6446], ["O", 0.9711, 0.3978, 0.2355], ["Ga", 0.5211, 0.5512, 0.8039], ["Ga", 0.5865, 0.3682, 0.2611], ["Ga", 0.7864, 0.5565, 0.7955], ["O", 0.61, 0.2474, 0.4882], ["O", 0.0991, 0.4066, 0.7554], ["O", 0.3106, 0.888, 0.8381], ["Ta", 0.7568, 0.0816, 0.5939], ["O", 0.6608, 0.074, 0.8047], ["O", 0.4671, 0.9689, 0.7349], ["O", 0.5075, 0.398, 0.5384], ["Ga", 0.5489, 0.0794, 0.4548], ["O", 0.8965, 0.7655, 0.4487], ["Ga", 0.7499, 0.2401, 0.8387], ["Ga", 0.0115, 0.7889, 0.5895], ["O", 0.135, 0.7107, 0.4422], ["Ga", 0.7951, 0.2873, 0.2373], ["O", 0.4671, 0.7108, 0.2642], ["O", 0.8303, 0.7282, 0.5832], ["O", 0.8424, 0.4988, 0.5028], ["O", 0.7735, 0.5326, 0.7232], ["O", 0.351, 0.9023, 0.6397], ["O", 0.7369, 0.7134, 0.3694], ["O", 0.9605, 0.0906, 0.4271], ["Ga", 0.2593, 0.8194, 0.5004], ["O", 0.1483, 0.9529, 0.7793], ["O", 0.1917, 0.3213, 0.3965], ["O", 0.4334, 0.4932, 0.7387], ["O", 0.4483, 0.7118, 0.6636], ["O", 0.0697, 0.4903, 0.5764], ["O", 0.2167, 0.115, 0.3605], ["O", 0.3183, 0.6996, 0.8987], ["Ga", 0.9229, 0.7878, 0.3723], ["Ga", 0.3109, 0.6371, 0.8318], ["O", 0.3375, 0.4978, 0.468], ["O", 0.92, 0.3965, 0.6818], ["O", 0.8865, 0.1573, 0.7357], ["Ga", 0.807, 0.0242, 0.4656], ["O", 0.5064, 0.1798, 0.6145], ["O", 0.223, 0.4119, 0.2708], ["O", 0.032, 0.4837, 0.3442], ["O", 0.9999, 0.3843, 0.4596], ["O", 0.6909, 0.6995, 0.7992], ["Ta", 0.3225, 0.05, 0.6048], ["Ta", 0.3428, 0.785, 0.693], ["O", 0.4909, 0.1026, 0.3894], ["Ga", 0.0105, 0.3114, 0.5616], ["Ga", 0.3812, 0.4402, 0.4052], ["O", 0.1211, 0.9327, 0.629], ["Ga", 0.2313, 0.1147, 0.8227], ["Ta", 0.8217, 0.3372, 0.4715], ["O", 0.608, 0.4568, 0.8248], ["H", 0.6242, 0.7612, 0.2606], ["H", 0.6921, 0.0441, 0.2589], ["H", 0.7745, 0.839, 0.2865], ["H", 0.8527, 0.1219, 0.2639], ["H", 0.3057, 0.8376, 0.871], ["H", 0.4117, 0.7402, 0.9093], ["H", 0.3276, 0.2709, 0.9088], ["H", 0.0572, 0.0099, 0.8969]]}, "definitions": "The barrier for holes is the channel's valence edge less the insulator's, and that for electrons is the insulator's conduction edge less the channel's. By our own rule, the glass's valence edge passes over one filled level for every 20 anions, which in oxides usually puts it 0.2 to 0.7 eV under the highest, and with nitrogen can put it further. Its conduction edge passes over up to as many empty levels that are spread over fewer than ten atoms.", "run_times": ["r²SCAN and HSE06 on the channel in our DFT code, 2 runs (3 to 12 atoms): 10 to 58 s each on 16 vCPUs (AMD EPYC).", "melt, quench and vibrations of the glass with PET-MAD, 6 runs (120 atoms): 2,611 to 5,065 s each on 4 vCPUs (AMD EPYC).", "r²SCAN relaxation of the glass in our DFT code, 6 runs (120 atoms): 136 to 478 s each on 16 vCPUs (AMD EPYC, Intel Xeon).", "levels of the glass in our DFT code, once with HSE06 and twice with dielectric-dependent PBE0, 6 runs (120 atoms): 366 to 683 s each on 16 vCPUs (AMD EPYC).", "melt and quench of the film with PET-MAD, 16 runs (152 atoms): 1,790 to 2,991 s each on 4 vCPUs (AMD EPYC).", "relaxation of the sheet on the film with PET-MAD and D3, 16 runs (188 atoms): 511 to 848 s each on 4 vCPUs (AMD EPYC).", "r²SCAN+rVV10 relaxation of the stack in our DFT code, 16 runs (188 atoms): 92 to 250 s each on 16 vCPUs (AMD EPYC, Intel Xeon)."]}